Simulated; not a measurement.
{"formula": "MgIn6Ga2", "space_group": "Immm", "property": "Bader charges", "method": {"name": "r²SCAN, with Bader's analysis of the density", "program": "our DFT code", "known_error": "In our tests on over 100 crystals, our DFT code's and VASP's mean charges of an element differed by 0.01 e in the median, and by about 0.3 e at most, in perchlorates, where our DFT code's match a calculation with all the electrons."}, "notes": ["Sites are numbered by element in the order of the structure's list, and are given only where an element's atoms differ by 0.05 e or more.", "A Bader charge is not an oxidation state: in a salt it's usually smaller, and in an alloy it also counts how the atoms share the space.", "Our own script averages the atoms' charges, and gives any maximum of the density on a bond between two like atoms of a non-metal or metalloid to those atoms.", "Electrons between the atoms, as in an electride, count as an atom's unless the density has a maximum there."], "caution": "The crystal's structure or ground state is in some doubt; see the notes after the results.", "structure": {"cell": {"a": 3.105, "b": 10.904, "c": 12.912}, "sites": [["Mg", "2a", 0, 0, 0], ["In", "4h", 0, 0.1626, 0.5], ["In", "8l", 0, 0.3488, 0.3232], ["Ga", "4j", 0.5, 0, 0.3605]], "relaxed_in": "r²SCAN", "starting_structure": "a calculated one from the Alexandria database"}, "values": {"mean_charges_e": {"Mg": 1.32, "In": -0.17, "Ga": -0.15}, "charges_of_unlike_sites_e": {"In1": 0.04, "In2": -0.28}, "mean_basin_volumes_Å3": {"Mg": 9.9, "In": 27.6, "Ga": 21.6}}, "ground_state": {"method": "r²SCAN", "program": "our DFT code", "energy_above_hull_meV_per_atom": 85, "magnetic_order": "none"}, "notes_on_the_results": {"notes": ["The remaining notes are on the crystal's structure and ground state.", "The crystal's relaxation moved far from the starting structure."]}, "run_times": {"this_property": ["Our DFT code, r²SCAN single point with Bader charges (9 atoms, 432 k-points): 37 s on 4 vCPUs (Intel Xeon)."]}}